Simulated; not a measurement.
{"formula": "VRu2Rh8", "space_group": "C2/m", "property": "relaxed structure and formation energy", "method": {"name": "r²SCAN", "program": "dft", "known_error": "On alloys and other crystals with few anions or none in our tests, it missed measured formation enthalpies by 0.05 eV per atom and volumes by 1.5% on average. Its competing phases and elements may have used any of our builds. Put on one zero, their energies agreed within 0.13 meV per atom in nine of ten, but about one magnetic run in fifty ended in another state."}, "notes": ["A learned potential took the relaxation's first steps, and DFT finished it. No distortion of lower symmetry was looked for, except any that an order of spins or orbitals brings, so the crystal may be unstable against one.", "The hull is built from a list of measured and predicted phases of these elements, in the same method. Most of those were relaxed by a learned potential and then loosely by DFT, which in a few left the potential's cell as it was.", "In our tests the cohesive energies of 22 transition metals missed by 0.4 eV per atom on average, and a compound carries its elements' errors in proportion.", "The states at the Fermi level are averaged over about 0.1 eV.", "A label such as Rh1 counts that element's sites, in the structure's order.", "The formation energy is relative to bcc V, hcp Ru and fcc Rh.", "Our list of phases has no other structure of this formula, so none was compared."], "structure": {"cell": {"a": 13.674, "b": 3.79, "c": 5.98, "beta": 105.11}, "sites": [["V", "2a", 0, 0, 0], ["Ru", "4i", 0.2743, 0, 0.3691], ["Rh", "4i", 0.093, 0, 0.448], ["Rh", "4i", 0.1809, 0, 0.9159], ["Rh", "4i", 0.3653, 0, 0.8169], ["Rh", "4i", 0.454, 0, 0.2676]], "relaxed_in": "r²SCAN", "before_relaxation": {"source": "a calculated one from the Alexandria database", "space_group": "C2/m", "cell": {"a": 13.816, "b": 3.826, "c": 6.042, "beta": 105.05}, "sites": [["V", "2a", 0, 0, 0], ["Ru", "4i", 0.2744, 0, 0.3689], ["Rh", "4i", 0.0931, 0, 0.4487], ["Rh", "4i", 0.1809, 0, 0.9151], ["Rh", "4i", 0.3654, 0, 0.8172], ["Rh", "4i", 0.454, 0, 0.2673]]}}, "values": {"formation_energy_eV_per_atom": -0.12, "energy_above_hull_meV_per_atom": 41, "cohesive_energy_eV_per_atom": 5.65, "band_gap_eV": 0.0, "states_at_fermi_level_per_eV_per_atom": 1.02, "unenhanced_sommerfeld_coefficient_mJ_per_K2_per_mol_of_atoms": 2.41, "density_g_per_cm3": 11.95, "volume_Å3_per_atom": 13.6, "magnetic_order": "none", "dimensions_of_bonding": 3, "is_polar": false, "nearest_neighbours_Å": {"Rh–Rh": 2.63, "Ru–Rh": 2.64, "V–Rh": 2.65}, "neighbours": {"V": "12 Rh (4 at 2.65, 4 at 2.66 and 4 at 2.67 Å) [cuboctahedron]", "Ru": "10 Rh at 2.64 to 2.72 Å and 2 Ru at 2.65 Å [cuboctahedron]", "Rh1": "8 Rh at 2.63 to 2.77 Å, 3 Ru (1 at 2.64 and 2 at 2.65 Å) and 1 V at 2.65 Å [cuboctahedron]", "Rh2": "1 V at 2.65 Å, 8 Rh at 2.66 to 2.74 Å and 3 Ru (1 at 2.68 and 2 at 2.72 Å) [cuboctahedron]", "Rh3": "7 Rh at 2.63 to 2.74 Å, 3 Ru (1 at 2.64 and 2 at 2.71 Å) and 2 V at 2.67 Å [cuboctahedron]", "Rh4": "9 Rh at 2.65 to 2.74 Å, 2 V at 2.66 Å and 1 Ru at 2.68 Å [cuboctahedron]"}, "shortest_distances_of_other_pairs_Å": {"V–V": 3.79, "V–Ru": 3.82}, "lowest_mixture_of_other_formulas": [{"formula": "VRh5", "space_group": "Cmmm", "share_of_atoms": 0.545, "formation_energy_eV_per_atom": -0.291, "structure_is_from": "OQMD"}, {"formula": "RuRh", "space_group": "P-3m1", "share_of_atoms": 0.338, "formation_energy_eV_per_atom": -0.008, "structure_is_from": "Alexandria"}, {"formula": "RuRh8", "space_group": "I4/mmm", "share_of_atoms": 0.117, "formation_energy_eV_per_atom": -0.002, "structure_is_from": "Alexandria"}], "energy_above_that_mixture_meV_per_atom": 41}, "notes_on_the_results": {"notes": ["No lower state came from starting with parallel or opposed spins."]}, "run_times": {"relaxation_and_ground_state": ["The learned potential PET-OMat, first guess at the structure, which DFT may not use (11 atoms): 10 s on 4 vCPUs (AMD EPYC).", "r²SCAN single point, 6 runs (11 atoms): from 16 s (240 k-points, light settings) to 28 s (225 k-points, light settings) on 4 vCPUs (Intel Xeon), summing to 1.9 min.", "r²SCAN single point, 18 runs: from 7 s (11 atoms, 225 k-points, spin-polarised, light settings) to 52 s (22 atoms, 120 k-points, spin-polarised, light settings) on 16 vCPUs, summing to 5.6 min.", "r²SCAN relaxation (11 atoms, 280 k-points, 5 steps): 10 s on 16 vCPUs (AMD EPYC).", "r²SCAN single point with band energies (11 atoms, 336 k-points, bands at 404 k-points): 29 s on 16 vCPUs (Intel Xeon).", "Together these used 1.8 vCPU-hours."]}}